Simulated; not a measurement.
{"formula": "SmAuAs2", "space_group": "Pnma", "property": "orbital make-up of the electronic states", "method": {"name": "r²SCAN, with Löwdin's projections of the states", "program": "our DFT code", "known_error": "In our tests on 61 crystals, our DFT code and VASP agreed within 0.05 eV on a centre and 1 point on a share nine times in ten, but another choice of orbitals often changes a share by 10 to 60% of itself, and typically moves a centre by 0.1 eV, or by 0.3 for an early metal's d and 0.7 for a metal's p."}, "notes": ["Our DFT code projects the states on free atoms' orbitals, made orthogonal by Löwdin's method, and our own script averages over energy, so counts and shares are approximate.", "A shell's centre is the mean energy of the middle 80% of its filled states, over all its element's atoms, and its marks are the means around their 10% and 90% points. Its count includes its share of the bonds, so a formally empty shell has one too.", "Energies are from the Fermi level, and states are counted down to −12 eV, or −17 for Sm 5d, As 4s and As 4p. A shell may have gaps between its marks, so its centre is a mean and needn't be a level. Weight in a distant band can pull a mark far out, and the centre too.", "Densities of states are of both spins, and are converged to about 5%, except beside narrow peaks and in dips. Those at the Fermi level are averaged over about 0.1 eV, so beside a steep edge they take in its tail.", "The rest of the states lies in shells that aren't named, such as most elements' outer s, or in no orbital, as between the atoms. Most metals' empty p shells aren't projected on, so their neighbours' counts and shares take in part of that weight.", "The d shell of Sm is wide enough to take in part of the neighbours' states, so its weight in the filled states and at the Fermi level can be too high.", "These states are calculated without spin–orbit coupling, which would split Au 5d.", "The remaining notes are on the crystal's structure and ground state.", "Sm is calculated as trivalent, with its 4f electrons held in the core, so their moment and levels are left out. Its PAW file is pslibrary's, regenerated with an added f projector that was set by agreement with VASP.", "The ground state's values with spin–orbit coupling are our DFT code's without it, plus the changes that VASP finds in r²SCAN, since our DFT code can't add it with our PAW files that hold 4f electrons in the core."], "structure": {"cell": {"a": 20.801, "b": 4.009, "c": 4.1}, "sites": [["Sm", "4c", 0.1164, 0.25, 0.225], ["Au", "4c", 0.2443, 0.25, 0.6618], ["As", "4c", 0.0023, 0.25, 0.6979], ["As", "4c", 0.3427, 0.25, 0.2327]], "relaxed_in": "r²SCAN", "starting_structure": "a calculated one from the Materials Project"}, "values": {"filled_shells": {"Sm 5d": {"electrons_per_atom": 2.2, "centre_eV": null, "lower_mark_eV": null, "upper_mark_eV": -0.8}, "Au 5d": {"electrons_per_atom": 9.7, "centre_eV": -4.58, "lower_mark_eV": -6.1, "upper_mark_eV": -2.4}, "As 4s": {"electrons_per_atom": 1.6, "centre_eV": -10.99, "lower_mark_eV": -12.8, "upper_mark_eV": -6.1}, "As 4p": {"electrons_per_atom": 3.6, "centre_eV": -3.11, "lower_mark_eV": -6.3, "upper_mark_eV": -0.9}}, "states_at_the_fermi_level_per_eV_per_atom": 0.11, "mean_states_per_eV_per_atom_in_ranges_from_the_fermi_level": {"−1.5 to 0 eV": 0.48, "−0.3 to 0 eV": 0.11, "0 to 0.3 eV": 0.11, "0 to 1.5 eV": 0.24}, "shares_at_the_fermi_level_percent": {"As 4p": 61, "Sm 5d": 19, "Au 5d": 8, "As 4s": 6, "the rest": 5}, "states_at_the_fermi_level_per_eV_per_atom_of_its_element": {"Sm 5d": 0.083, "Au 5d": 0.034, "As 4s": 0.013, "As 4p": 0.13}}, "ground_state": {"method": "r²SCAN", "program": "our DFT code", "energy_above_hull_meV_per_atom": 56, "magnetic_order_without_4f_moments": "none"}, "notes_on_the_results": {"notes": ["Part of Sm 5d lies far down, among the s bands, which pull its lower mark down to −9.5 eV, and can pull its centre too, which comes out at −3.10 eV, so neither is given as a value.", "Within 1.5 eV of the Fermi level the density of states, per eV and atom and averaged over about 0.1 eV, is highest (0.78) at −1.10 eV. Within 1.5 eV of the Fermi level it is lowest (0.10) at +0.10 eV."]}, "run_times": {"this_property": ["Our DFT code, r²SCAN single point with density of states (16 atoms, 243 k-points, 1,024-point k-mesh for the density of states): 3.1 min on 16 vCPUs (Intel Xeon)."]}}